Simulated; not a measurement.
{"formula": "NaPb2AlF8", "space_group": "P-1", "property": "effective masses", "method": {"name": "r²SCAN without spin–orbit coupling or phonons, as the bare bands' conductivity masses, averaged over each edge's carriers at 300 K", "program": "The DFT code and BoltzTraP2 26.3.1"}, "notes": ["A carrier's mass is the harmonic mean over directions.", "The distance to the next band is the least at one k-point, among the states within 0.1 eV of the edge.", "Spin–orbit coupling on its heavy atoms can change the masses markedly.", "Coordinates of k are in the reciprocal axes of the conventional cell.", "The remaining notes are on the crystal's structure and ground state.", "Without spin–orbit coupling, the gap in r²SCAN of a halide of Tl or Pb is typically about 10% too narrow.", "With spin–orbit coupling a gap in r²SCAN is usually too narrow, so it needn't be nearer the real one than the gap without."], "caution": "Some of these results are doubtful; see the notes after them.", "structure": {"cell": {"a": 5.044, "b": 5.365, "c": 7.037, "alpha": 83.96, "beta": 101.75, "gamma": 95.14}, "sites": [["Na", "1a", 0, 0, 0], ["Pb", "2i", 0.3936, 0.5166, 0.7235], ["Al", "1b", 0, 0, 0.5], ["F", "2i", 0.1004, 0.7389, 0.3929], ["F", "2i", 0.1986, 0.8962, 0.7418], ["F", "2i", 0.2869, 0.1921, 0.4423], ["F", "2i", 0.2706, 0.3438, 0.0174]], "relaxed_in": "r²SCAN", "starting_structure": "a calculated one from the Alexandria database"}, "values": {"electron_mass_mₑ": 0.92, "electron_masses_by_direction_mₑ": {"at 14° from [1−10]": 0.66, "at 24° from [110]": 1.0, "at 19° from c": 1.3}, "electron_density_of_states_mass_mₑ": 1.1, "effective_density_of_conduction_states_at_300_K_per_cm3": 2.8e+19, "conduction_bottom_at": "zone-boundary point k = (0, 0.5, 0)", "distance_to_the_next_conduction_band_eV": 0.59, "hole_mass_mₑ": 3.5, "hole_masses_by_direction_mₑ": {"at 2° from [101]": 1.8, "at 3° from b": 3.7, "at 18° from [10−1]": 27}, "hole_density_of_states_mass_mₑ": 6.6, "effective_density_of_valence_states_at_300_K_per_cm3": 4.3e+20, "valence_top_at": "zone-boundary point k = (0.5, 0, −0.5)", "distance_to_the_next_valence_band_eV": 0.51}, "ground_state": {"method": "r²SCAN", "program": "dft", "energy_above_hull_meV_per_atom": 64, "magnetic_order": "none"}, "notes_on_the_results": {"notes": ["HSE06 puts the valence top at Γ, so the holes' masses may differ from these.", "The remaining notes are on the crystal's structure and ground state.", "The crystal's relaxation moved far from the starting structure.", "Started from a learned potential's guess instead, DFT relaxes the crystal into another form, with space group P-1 and 16.28 Å³ per atom, which is 21 meV per atom lower, and which the energy above the hull doesn't count."], "on_the_method": {"known_error": "We have no test on bands as narrow as its holes', whose masses depend strongly on the functional, and whose real carriers often hop as small polarons."}}, "run_times": {"this_property": ["r²SCAN single point with band energies, 5 runs (12 atoms, 60 k-points): from 9 s (bands at 146 k-points) to 22 s (bands at 320 k-points) on 16 vCPUs (Intel Xeon), summing to 70 s.", "BoltzTraP2, band interpolation and Boltzmann transport (12 atoms, 3 bands, 671 irreducible k-points): 10 s on 4 vCPUs (Intel Xeon).", "Together these used 19 vCPU-minutes."]}}